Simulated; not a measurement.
{"formula": "SrTeSe3", "space_group": "Pnma", "property": "effective masses", "method": {"name": "r²SCAN+rVV10 without spin–orbit coupling or phonons, as the bare bands' conductivity masses, averaged over each edge's carriers at 300 K", "program": "The DFT code and BoltzTraP2 26.3.1", "known_error": "In our tests against HSE06 with spin–orbit coupling, r²SCAN's mean masses were 8% off for the electrons of 12 semiconductors and 13% off for the holes of nine, which were mostly too light."}, "notes": ["A carrier's mass is the harmonic mean over directions.", "The distance to the next band is the least at one k-point, among the states within 0.1 eV of the edge.", "Spin–orbit coupling on its heavy atoms can change the masses markedly.", "Coordinates of k are in the reciprocal axes of the conventional cell.", "The remaining notes are on the crystal's structure and ground state.", "The ground state's band edges weren't searched for again with spin–orbit coupling, so its gap with that may be too wide. The ground state's two gaps alone don't show whether spin–orbit coupling has inverted the bands."], "caution": "The crystal's structure or ground state is in some doubt; see the notes after the results.", "values": {"electron_mass_mₑ": 0.23, "electron_masses_by_direction_mₑ": {"along b": 0.1, "along a": 0.3, "along c": 3.0}, "electron_density_of_states_mass_mₑ": 0.8, "effective_density_of_conduction_states_at_300_K_per_cm3": 1.8e+19, "conduction_bottom_at": "zone-boundary point k = (0.5, 0, 0.5)", "distance_to_the_next_conduction_band_eV": 0.0, "hole_mass_mₑ": 0.41, "hole_masses_by_direction_mₑ": {"along b": 0.23, "along a": 0.48, "along c": 1.1}, "hole_density_of_states_mass_mₑ": 0.77, "effective_density_of_valence_states_at_300_K_per_cm3": 1.7e+19, "valence_top_at": "near k = (0, 0.26, 0)", "distance_to_the_next_valence_band_eV": 0.02}, "structure": {"cell": {"a": 8.624, "b": 4.186, "c": 14.919}, "sites": [["Sr", "4c", 0.0916, 0.25, 0.1743], ["Te", "4c", 0.3311, 0.25, 0.9357], ["Se", "4c", 0.1867, 0.25, 0.7819], ["Se", "4c", 0.3603, 0.25, 0.4996], ["Se", "4c", 0.4711, 0.25, 0.1231]], "relaxed_in": "r²SCAN+rVV10", "starting_structure": "a calculated one from the Alexandria database"}, "ground_state": {"method": "r²SCAN+rVV10", "program": "dft", "energy_above_hull_meV_per_atom": 23, "magnetic_order": "none"}, "notes_on_the_results": {"notes": ["Two bands meet at the conduction bottom, to within 5 meV.", "The remaining notes are on the crystal's structure and ground state.", "The crystal lies 23 meV per atom above another structure of this formula, one built by analogy with a form of SrBiSe₃, in space group P2_12_12_1.", "In r²SCAN+rVV10, a gap as narrow as this crystal's is often half the real one, or less."]}, "run_times": {"this_property": ["r²SCAN+rVV10 single point with band energies, 6 runs (20 atoms, 48 k-points): from 16 s (bands at 30 k-points) to 67 s (bands at 320 k-points) on 16 vCPUs (AMD EPYC), summing to 4.5 min.", "BoltzTraP2, band interpolation and Boltzmann transport (20 atoms, 6 bands, 695 irreducible k-points): 27 s on 4 vCPUs (AMD EPYC).", "Together these used 74 vCPU-minutes."]}}